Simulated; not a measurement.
{"formula": "Mg3Si9B36C", "space_group": "R3m", "property": "dielectric response", "method": {"name": "r²SCAN perturbation theory, at 0 K", "program": "dft", "known_error": "In our tests against measurements, in r²SCAN, electronic permittivities of main-group and closed-shell compounds were typically 4% too high (65 crystals), and static ones from 20 to 40 were 16% off (20, mostly measured at room temperature)."}, "notes": ["In our tests on crystals that have gaps under 1.5 eV and no Pb or Bi, the electronic permittivity was up to 40% off.", "The indices and the reflectance, at normal incidence, hold well below the gap and above the vibrations, and the polarisability is by Clausius and Mossotti's relation. A single permittivity is a mean over directions, and the single index and the reflectance follow from the mean electronic permittivity. The principal indices are listed lowest first, and the birefringence is their spread.", "Tensors have x along a and y in the plane of a and b, and a Born tensor is that of the atom at its site's listed position, with a row for each direction of the field. An element's sites are numbered in the structure's order.", "The listed frequencies are harmonic, at Γ and transverse, with each degenerate set given once. Stability away from Γ wasn't calculated.", "The static permittivity is for a cell that keeps its shape, so it leaves out any part from a piezoelectric strain.", "The remaining notes are on the crystal's structure and ground state.", "The gap in r²SCAN is typically 20 to 30% too narrow, by our tests."], "caution": "Some of these results are doubtful; see the notes after them.", "structure": {"cell": {"a": 10.084, "c": 16.382}, "sites": [["Mg", "9b", 0.1653, 0.8347, 0], ["Si", "3a", 0, 0, 0.1011], ["Si", "3a", 0, 0, 0.2445], ["Si", "3a", 0, 0, 0.6257], ["Si", "9b", 0.132, 0.868, 0.2769], ["Si", "9b", 0.2027, 0.7973, 0.7303], ["B", "9b", 0.0969, 0.9031, 0.5676], ["B", "9b", 0.1482, 0.8518, 0.4004], ["B", "9b", 0.1901, 0.8099, 0.6062], ["B", "9b", 0.2474, 0.7526, 0.4404], ["B", "18c", 0.0034, 0.1765, 0.8694], ["B", "18c", 0.0084, 0.3035, 0.5539], ["B", "18c", 0.0438, 0.3714, 0.4519], ["B", "18c", 0.1557, 0.4876, 0.1384], ["C", "3a", 0, 0, 0.7371]], "relaxed_in": "r²SCAN", "starting_structure": "a calculated one from the Materials Project"}, "values": {"static_permittivity": 20.3, "electronic_permittivity": 9.01, "ionic_permittivity": 11.3, "refractive_index": 3.0, "principal_refractive_indices": [2.946, 3.029, 3.029], "birefringence": 0.083, "reflectance_below_the_gap": 0.25, "electronic_polarisability_Å3_per_formula_unit": 83.5, "static_permittivity_tensor": [[18.2, 0, 0], [0, 18.2, 0], [0, 0, 24.5]], "electronic_permittivity_tensor": [[9.17, 0, 0], [0, 9.17, 0], [0, 0, 8.68]], "born_charges_e": [{"site": "Mg", "mean": 3.11, "tensor": [[3.01, 0.14, -0.05], [0.14, 3.17, 0.03], [-0.15, 0.09, 3.14]]}, {"site": "Si1", "mean": -0.31, "tensor": [[-0.34, 0, 0], [0, -0.34, 0], [0, 0, -0.24]]}, {"site": "Si2", "mean": -0.37, "tensor": [[-0.41, 0, 0], [0, -0.41, 0], [0, 0, -0.27]]}, {"site": "Si3", "mean": 1.55, "tensor": [[1.15, 0, 0], [0, 1.15, 0], [0, 0, 2.35]]}, {"site": "Si4", "mean": 0.42, "tensor": [[0.86, -0.82, 0.38], [-0.82, -0.09, -0.22], [0.35, -0.2, 0.48]]}, {"site": "Si5", "mean": 0.27, "tensor": [[0.65, -0.78, 0.43], [-0.78, -0.24, -0.25], [0.45, -0.26, 0.41]]}, {"site": "B1", "mean": -0.76, "tensor": [[-0.59, -0.32, -0.36], [-0.32, -0.97, 0.21], [-0.15, 0.09, -0.71]]}, {"site": "B2", "mean": -0.48, "tensor": [[-0.84, 0.08, 0.23], [0.08, -0.74, -0.13], [-0.11, 0.07, 0.16]]}, {"site": "B3", "mean": -0.39, "tensor": [[-0.78, 0.06, 0.28], [0.06, -0.7, -0.16], [-0.12, 0.07, 0.31]]}, {"site": "B4", "mean": 0.31, "tensor": [[0.78, -0.62, -0.68], [-0.62, 0.07, 0.39], [-0.32, 0.18, 0.08]]}, {"site": "B5", "mean": -0.3, "tensor": [[0.13, 0.01, 0.09], [-0.21, -0.47, -0.15], [-0.12, -0.1, -0.57]]}, {"site": "B6", "mean": -0.26, "tensor": [[0.13, 0.56, -0.57], [0.36, -0.47, -0.14], [-0.32, -0.21, -0.44]]}, {"site": "B7", "mean": -0.33, "tensor": [[0.01, -0.54, 0.54], [-0.48, -0.55, -0.16], [0.38, -0.14, -0.46]]}, {"site": "B8", "mean": -0.18, "tensor": [[0.32, 0.03, -0.01], [0.14, -0.42, -0.09], [0.05, -0.1, -0.45]]}, {"site": "C", "mean": -1.86, "tensor": [[-1.83, 0, 0], [0, -1.83, 0], [0, 0, -1.92]]}], "infrared_active_frequencies_cm-1": [65, 74, 126, 164, 165, 196, 205, 229, 283, 292, 305, 332, 347, 356, 369, 374, 377, 387, 391, 415, 426, 448, 451, 465, 469, 481, 498, 525, 532, 549, 570, 572, 584, 591, 599, 616, 620, 663, 665, 667, 676, 694, 700, 704, 705, 719, 723, 740, 741, 747, 749, 754, 776, 776, 783, 810, 815, 847, 860, 860, 874, 884, 893, 897, 897, 908, 911, 916, 922, 979, 982, 999, 1013, 1016, 1044, 1089, 1092], "permittivity_that_each_adds": [1.6, 4.55, 3.28, 0.46, 0.52, 0.08, 0.0, 0.4, 0.0, 0.0, 0.0, 0.0, 0.01, 0.06, 0.0, 0.0, 0.0, 0.01, 0.02, 0.0, 0.0, 0.01, 0.05, 0.0, 0.0, 0.03, 0.0, 0.01, 0.01, 0.0, 0.0, 0.02, 0.0, 0.0, 0.0, 0.0, 0.0, 0.0, 0.0, 0.0, 0.0, 0.0, 0.0, 0.0, 0.0, 0.0, 0.0, 0.0, 0.0, 0.0, 0.0, 0.0, 0.0, 0.0, 0.0, 0.01, 0.0, 0.0, 0.02, 0.0, 0.0, 0.0, 0.01, 0.0, 0.0, 0.0, 0.0, 0.03, 0.01, 0.0, 0.0, 0.03, 0.0, 0.0, 0.01, 0.0, 0.0], "other_optical_frequencies_cm-1": [115, 254, 316, 408, 433, 495, 534, 583, 610, 637, 687, 713, 736, 743, 787, 811, 847, 886, 920], "highest_polar_longitudinal_frequency_cm-1": 1092}, "ground_state": {"method": "r²SCAN", "program": "dft", "energy_above_hull_meV_per_atom": 0, "magnetic_order": "none"}, "notes_on_the_results": {"notes": ["The least direct gap is only 1.22 eV in r²SCAN, whose gaps are usually too narrow, so the electronic permittivity and the figures that grow with it may be too large. In our tests r²SCAN's ε∞ was 7% above measurement in GaAs, but 29% in Cu₂O, whose band edge has d states.", "Of the 11.3 that the ions add to the mean permittivity, 4.55 comes from the vibration at 74 cm⁻¹ (kinetic energy 92% Mg), 3.28 from that at 126 cm⁻¹ (87% Mg) and 1.60 from that at 65 cm⁻¹ (98% Mg). The polar vibrations' mean frequency, weighted by what each adds and taken over inverse squares, is 88 cm⁻¹.", "The lowest optical vibration's kinetic energy is 98% Mg, and the highest one's 98% B."]}, "run_times": {"this_property": ["r²SCAN DFPT Γ-point phonons, permittivity and Born charges with their ground state (49 atoms, 50 k-points, further k-points of its own for the field's response): 10 min on 16 vCPUs (Intel Xeon).", "r²SCAN DFPT Γ-point phonons with their ground state (49 atoms, 175 k-points): 10 min on 16 vCPUs (Intel Xeon).", "Together these used 5.3 vCPU-hours."]}}